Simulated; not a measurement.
{"formula": "Cs2CaZnAs2", "space_group": "Ibam", "property": "band gap", "method": {"name": "HSE06, without phonons or spin–orbit coupling, but for the values that name the coupling", "program": "dft", "known_error": "In our tests on 150 semiconductors to which it gave 1 to 4 eV, HSE06 missed the measured gap by 0.3 eV on average, and was up to about 1 eV too narrow in ionic ones."}, "notes": ["HSE06's band edges were sought on its k-mesh, at points where the ground state's bands lie at or near their edges, and where its own levels pointed to a narrower gap. So a place that symmetry doesn't fix is usually taken from those bands, and is only rough.", "Coordinates of k are in the reciprocal axes of the conventional cell."], "structure": {"cell": {"a": 6.769, "b": 16.351, "c": 6.856}, "sites": [["Cs", "8j", 0.2363, 0.32, 0], ["Ca", "4a", 0, 0, 0.25], ["Zn", "4b", 0.5, 0, 0.25], ["As", "8j", 0.2188, 0.5829, 0]], "relaxed_in": "r²SCAN+rVV10", "starting_structure": "a calculated one from the Alexandria database"}, "values": {"band_gap_eV": 1.62, "gap_type": "indirect", "valence_top_at": "near k = (0.47, 0, 0.14)", "conduction_bottom_at": "Γ", "least_direct_gap_eV": 1.93, "least_direct_gap_at": "Γ", "band_gap_with_spin_orbit_eV": 1.61}, "ground_state": {"method": "r²SCAN+rVV10", "program": "dft", "energy_above_hull_meV_per_atom": 31, "band_gap_eV": 1.21, "magnetic_order": "none"}, "notes_on_the_results": {"notes": ["The gap with spin–orbit coupling is HSE06's, less the 0.01 eV that the coupling takes from the gap in r²SCAN on this structure."]}, "run_times": {"this_property": ["HSE06 single point with band energies (12 atoms, 48 k-points, bands at 5 k-points): 41 s on 16 vCPUs (Intel Xeon).", "r²SCAN single point, 2 runs (12 atoms): 21 s (32 k-points) and 43 s (120 k-points) on 4 vCPUs (Intel Xeon).", "r²SCAN single point with band energies (12 atoms, 32 k-points, bands at 61 k-points): 27 s on 16 vCPUs (Intel Xeon).", "r²SCAN single point with band energies (12 atoms, 32 k-points, bands at 14 k-points): 27 s on 4 vCPUs (Intel Xeon).", "r²SCAN+SOC single point with band energies (12 atoms, 32 k-points, with a search for the band edges over many further k-points): 34 s on 16 vCPUs (Intel Xeon).", "Together these used 33 vCPU-minutes.", "Of these, the runs added for a study of the band edges with spin–orbit coupling (methods run: r²SCAN, r²SCAN+SOC) used 22 vCPU-minutes.", "A calculation may also rest on runs that weren't added for it."]}}